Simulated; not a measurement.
{"formula": "Mn2Ga2S5", "space_group": "P-3m1", "property": "band gap", "method": {"name": "HSE06, without phonons or spin–orbit coupling", "program": "dft", "known_error": "In our tests on eight chalcogenides of divalent manganese, HSE06 missed the measured gap by 0.3 eV on average, and was about 1 eV too narrow in the one oxide."}, "notes": ["Whether the gap is direct is judged in the zone of the magnetic cell, which is twice as large as the crystal's primitive cell and folds its bands.", "The remaining notes are on the crystal's structure and ground state.", "r²SCAN+rVV10 can choose the wrong magnetic order, or give one to a crystal that really has none."], "caution": "The crystal's structure or ground state is in some doubt; see the notes after the results.", "values": {"band_gap_eV": 1.54, "gap_type": "indirect", "least_direct_gap_eV": 1.79}, "measured": ["Measured: band gap 1.58 eV (powder, diffuse reflectance).", "Measured: smallest direct gap 1.92 eV (powder, diffuse reflectance)."], "structure": {"cell": {"a": 3.671, "c": 15.216}, "sites": [["Mn", "2d", "1/3", "2/3", 0.0985], ["Ga", "2d", "1/3", "2/3", 0.6698], ["S", "1a", 0, 0, 0], ["S", "2d", "1/3", "2/3", 0.3958], ["S", "2d", "1/3", "2/3", 0.8136]], "relaxed_in": "r²SCAN+rVV10", "starting_structure": "a calculated one from the Materials Project"}, "ground_state": {"method": "r²SCAN+rVV10", "program": "dft", "energy_above_hull_meV_per_atom": 14, "band_gap_eV": 0.79, "magnetic_order": "antiferromagnetic"}, "notes_on_the_results": {"notes": ["The remaining notes are on the crystal's structure and ground state.", "In its magnetic order, a distortion shifts atoms by up to 0.03 Å, which is averaged out in the structure that is given."]}, "run_times": {"this_property": ["HSE06 single point with band energies (18 atoms, 36 k-points, bands at 1 k-point, spin-polarised): 3.4 min on 16 vCPUs (AMD EPYC)."]}}